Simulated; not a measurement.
{"formula": "GaRhCl6", "space_group": "C2", "property": "band gap", "method": {"name": "HSE06, without phonons or spin–orbit coupling, but for the values that name the coupling", "program": "dft", "known_error": "In our tests on 13 compounds of Ru, Rh or Os without moments, to which it gave under 2.3 eV, HSE06's gap was always wider than the measured one, by 0.35 eV on average."}, "notes": ["If this gap lies between the filled and the empty d levels of Rh, excitations within that shell can absorb light far below it.", "Coordinates of k are in the reciprocal axes of the conventional cell."], "values": {"band_gap_eV": 3.47, "gap_type": "indirect", "valence_top_at": "zone-boundary point k = (0, 1, 0)", "conduction_bottom_at": "zone-boundary point k = (0, 1, 0.5)", "least_direct_gap_eV": 3.55, "least_direct_gap_at": "zone-boundary point k = (0.5, 0.5, 0)", "band_gap_with_spin_orbit_eV": 3.47}, "structure": {"cell": {"a": 5.997, "b": 10.375, "c": 6.054, "beta": 108.54}, "sites": [["Ga", "2a", 0, 0, 0], ["Rh", "2a", 0, 0.3333, 0], ["Cl", "4c", 0.2208, 0.1686, 0.2332], ["Cl", "4c", 0.247, 0.4897, 0.2311], ["Cl", "4c", 0.2531, 0.8419, 0.2307]], "relaxed_in": "r²SCAN+rVV10", "starting_structure": "a guess, made by putting other elements into another crystal's structure, and relaxing or resizing it with learned potentials"}, "ground_state": {"method": "r²SCAN+rVV10", "program": "dft", "energy_above_hull_meV_per_atom": 0, "band_gap_eV": 2.16, "magnetic_order": "none"}, "notes_on_the_results": {"notes": ["Spin–orbit coupling doesn't change the gap in r²SCAN on this structure, and so is taken not to change HSE06's."]}, "run_times": {"this_property": ["HSE06 single point with band energies (8 atoms, 63 k-points, bands at 7 k-points): 15 s on 16 vCPUs (AMD EPYC).", "r²SCAN single point, 2 runs (8 atoms): 11 s (60 k-points) and 15 s (240 k-points) on 4 vCPUs (Intel Xeon).", "r²SCAN single point with band energies, 2 runs (8 atoms, 60 k-points): 19 s (bands at 42 k-points) and 31 s (bands at 115 k-points) on 4 vCPUs (Intel Xeon).", "r²SCAN+SOC single point with band energies (8 atoms, 60 k-points, with a search for the band edges over many further k-points): 13 s on 16 vCPUs (AMD EPYC).", "Together these used 13 vCPU-minutes.", "Of these, the runs added for a study of the band edges with spin–orbit coupling (methods run: r²SCAN, r²SCAN+SOC) used 8.5 vCPU-minutes.", "A calculation may also rest on runs that weren't added for it."]}}